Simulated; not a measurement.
{"formula": "TbNi2P2", "space_group": "I4/mmm", "property": "optical response and colour of a metal", "method": {"name": "r²SCAN", "program": "our DFT code", "known_error": "In our tests on 21 metals, its reflectance near 633 nm missed the measured one by 4 percentage points in the median, but by 19 to 28 in copper, TiN and AuAl₂, and in an earlier test by 38 in VN."}, "notes": ["The spectrum is that of independent particles, without local fields or spin–orbit coupling. The free electrons' damping isn't calculated, but taken as 0.1 eV. The transitions between bands are smeared by 0.1 eV, and their lifetimes, which would smooth peaks and dips, are left out.", "A reflectance is a flat surface's at normal incidence, and the colour is that of its mirror reflection in daylight. They and ε are means over polarisations. The film is free-standing and has that mean ε, and the sunlight is AM1.5G. The sphere is far smaller than the wavelength, and a value for a range is a mean over photon energy.", "The 4f electrons of Tb are held in the core, so every transition from or to them is missing.", "The lowest plasmon is taken as the first energy at which ε₁ rises through zero with an ε₂ under 2, or under 5 if that zero is sharp. The strongest peak of energy loss can lie far higher. Over 8 eV ε₁ often grazes zero, so the plasmon can be many eV wide, and another zero could have counted. Its energy hasn't been tested against measurement.", "The remaining notes are on the crystal's structure and ground state.", "Tb is calculated as trivalent, with its 4f electrons held in the core, so their moment and levels are left out. Its PAW file is pslibrary's, regenerated with an added f projector that was set by agreement with VASP."], "values": {"unscreened_plasma_energy_of_free_electrons_eV": 4.35, "least_unscreened_plasma_energy_over_polarisations_eV": 4.12, "polarisation_of_plasmon_and_onset": "along c", "lowest_plasmon_eV": 18.65, "interband_onset_eV": null, "reflectance_percent": {"450 nm": 43, "550 nm": 43, "633 nm": 46, "650 nm": 47}, "permittivity_at_633_nm": {"ε1": 2.2, "ε2": 13}, "interband_ε2": {"0.5 eV": 17, "0.75 eV": 25, "1 eV": 32, "1.25 eV": 29, "1.5 eV": 19, "2 eV": 13, "3 eV": 12, "5 eV": 7.6}, "colour_CIELAB": {"L*": 72, "a*": 2, "b*": 1, "C*": 2}, "sunlight_absorbed_by_an_opaque_piece_percent": 48, "daylight_through_a_10_nm_film_percent": 33, "width_of_hyperbolic_range_eV": 0.0, "absorption_of_a_small_sphere_in_water_um2_per_um3": {"400 to 700 nm": 16, "700 to 1350 nm": 6.0}, "mean_interband_ε2_from_800_to_2500_nm": 26}, "structure": {"cell": {"a": 3.868, "c": 9.324}, "sites": [["Tb", "2a", 0, 0, 0], ["Ni", "4d", 0, 0.5, 0.25], ["P", "4e", 0, 0, 0.3752]], "relaxed_in": "r²SCAN", "starting_structure": "a measured one from the Crystallography Open Database"}, "ground_state": {"method": "r²SCAN", "program": "our DFT code", "energy_above_hull_meV_per_atom": 0, "magnetic_order_without_4f_moments": "none"}, "repeats": [{"of": "a metal's optical spectrum", "report": ["Where the record gives no value, any figure that this repeat has for it isn't a value either.", "Optical spectrum by independent particles, in VASP with r²SCAN, on the structure that r²SCAN relaxed in our DFT code, without local fields or spin–orbit coupling. It takes from our DFT code what the highest bands add to ε₁. The free electrons' damping isn't calculated, but taken as 0.1 eV. VASP smears the transitions by 0.19 eV, against 0.1 in our DFT code, so more of the lowest ones' absorption can show at 0.5 eV.", "The free electrons' plasma energy is 4.33 eV (4.1 across c and 4.8 along c). The plasmon is given for light polarised along c, where the crystal conducts best. That polarisation's ε₁ first rises through zero at 0.72 eV, but with an ε₂ of 42 that is too damped to count as a plasmon. The lowest zero that is sharp, or has little loss, is the plasmon at 18.54 eV.", "The transitions between bands give a mean ε₂ of 17 at 0.5 eV, 30 at 1 eV, 13 at 2 eV, 12 at 3 eV and 7.5 at 5 eV. Up to 8 eV, it has peaks of 30 at 1.0 eV and 11 at 6.9 eV. For light polarised along c, their ε₂ is already over 1 at 0.3 eV, the lowest energy that is looked at, so no onset is given. A clear window, in which it stays under 1 just above the plasmon, is looked for only where the plasmon lies under 5 eV.", "At 633 nm (1.96 eV) the mean ε is 2.1 + 14i, which carries no surface plasmon at this wavelength, so that the quality −ε₁/ε₂ counts as 0, and a flat surface reflects 47%, as a mean over polarisations. By axis, ε is 5.0 + 14i across c and −3.6 + 12i along c. By axis it reflects 44% across c and 53% along c, a contrast of 9 points.", "It reflects 43% at 450 nm, 44% at 550 nm and 48% at 650 nm. In daylight that is a lightness L* of 72, with a* = 1 (red is positive and green negative) and b* = 1 (yellow is positive and blue negative), for a chroma of 2.", "An opaque piece absorbs 48% of sunlight (AM1.5G), and a free film 10 nm thick, with its ε averaged over directions, would pass 32% of daylight.", "A sphere of it in water, far smaller than the wavelength, has a cross-section for absorption, in μm² for each μm³, of 16 from 400 to 700 nm and 6.0 from 700 to 1350 nm, as means over photon energy. It has no strong, clear peak between 0.5 and 5 eV, but rises to 45 by 5 eV. The sphere's plasmon needs ε₁ near −3.5 and a small ε₂.", "From 800 to 2500 nm the transitions between bands give a mean ε₂ of 26. Within that range their ε₂ is 17 at 0.5 eV, 27 at 0.75 eV, 30 at 1 eV, 27 at 1.25 eV and 20 at 1.5 eV.", "From 1.05 eV to 2.31 eV, ε₁ is negative for one polarisation and positive for another, and that is the widest of several such stretches. But to count as hyperbolic it has to be larger in size than ε₂ in both, and no such range is 0.05 eV wide. Within that stretch it comes nearest at 1.93 eV, where ε is 4.9 + 15i across c and −4.2 + 12i along c.", "These values are from the mean of the spectra on several k-meshes, whose plasma energies are 4.3, 4.3 and 4.3 eV.", "The f projector that our DFT code uses for Tb was set by agreement with VASP, so the two codes aren't wholly independent here."]}], "notes_on_the_results": {"notes": ["The free electrons' plasma energy is 4.35 eV (4.1 across c and 4.8 along c). The plasmon is given for light polarised along c, where the crystal conducts best. That polarisation's ε₁ first rises through zero at 0.74 eV, but with an ε₂ of 39 that is too damped to count as a plasmon. The lowest zero that is sharp, or has little loss, is the plasmon at 18.65 eV.", "Up to 8 eV, the mean ε₂ of the transitions between bands has local peaks of 33 at 1.1 eV, 9.4 at 5.5 eV and 11 at 6.9 eV. For light polarised along c, the ε₂ of the transitions between bands is already over 1 at 0.3 eV, the lowest energy that is looked at, so no onset is given. A clear window, in which it stays under 1 just above the plasmon, is looked for only where the plasmon lies under 5 eV.", "At 633 nm, by axis, ε is 4.6 + 14i across c and −2.7 + 12i along c. Depending on the polarisation, it reflects 44% across c and 50% along c, a contrast of 7 points by the unrounded values.", "The absorption of a small sphere of it in water has no strong, clear peak between 0.5 and 5 eV, but rises to 46 μm² per μm³ by 5 eV. The sphere's plasmon needs ε₁ near −3.5 and a small ε₂.", "From 1.38 eV to 2.33 eV, ε₁ is negative for one polarisation and positive for another, and that is the widest of several such stretches. But to count as hyperbolic it has to be larger in size than ε₂ in both, and no such range is 0.05 eV wide. Within that stretch it comes nearest at 1.92 eV, where ε is 4.4 + 14i across c and −3.6 + 12i along c."]}, "run_times": {"this_property": ["Our DFT code, r²SCAN single point with independent-particle optics (5 atoms, 864 k-points, 38 empty bands): 2.8 min on 4 vCPUs (AMD EPYC)."]}}